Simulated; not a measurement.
{"formula": "In2CrPuO8", "space_group": "Cmmm", "property": "effective masses", "method": {"name": "r²SCAN without spin–orbit coupling or phonons, as the bare bands' conductivity masses, averaged over each edge's carriers at 300 K", "program": "The DFT code and BoltzTraP2 26.3.1", "known_error": "We have no test on magnets or on f bands, whose masses depend strongly on the functional."}, "notes": ["A carrier's mass is the harmonic mean over directions.", "The distance to the next band is the least at one k-point, among the states within 0.1 eV of the edge.", "A density-of-states mass is that of one band with both spins which would hold as many carriers.", "The moments are held in their order, which a real crystal may have lost at 300 K. Another order, even of nearly the same energy, can halve or double a heavy mass.", "In reality an actinide's 5f bands are much changed by spin–orbit coupling and by correlation, which are left out, so the figures for any edge that is made of them are only a rough guide.", "Coordinates of k are in the reciprocal axes of the conventional cell.", "The remaining notes are on the crystal's structure and ground state.", "A partly filled 5f shell has several states in r²SCAN, and a calculation can end in one that is up to 0.1 eV per atom above the lowest, with another gap and another ranking of the magnetic orders.", "r²SCAN puts the filled 5f levels of plutonium too high and the empty ones too low, so the real gap may be much wider than r²SCAN's, as it was by 1.5 to 2 eV in our tests of three dioxides.", "r²SCAN can choose the wrong magnetic order, or give one to a crystal that really has none."], "caution": "Some of these results are doubtful; see the notes after them.", "values": {"electron_mass_mₑ": 2.8, "electron_masses_by_direction_mₑ": {"along c": 2.1, "along a": 2.4, "along b": 5.1}, "electron_density_of_states_mass_mₑ": 2.4, "effective_density_of_conduction_states_at_300_K_per_cm3": 9.3e+19, "conduction_bottom_at": "zone-boundary point k = (0.5, 0.5, 0.5)", "distance_to_the_next_conduction_band_of_its_spin_eV": 0.12, "distance_to_the_conduction_bottom_of_the_other_spin_eV": 0.93, "hole_mass_mₑ": 2.7, "hole_masses_by_direction_mₑ": {"along a": 1.4, "along b": 4.8, "along c": 5.0}, "hole_density_of_states_mass_mₑ": 1.8, "effective_density_of_valence_states_at_300_K_per_cm3": 6.3e+19, "valence_top_at": "Γ", "distance_to_the_next_valence_band_of_its_spin_eV": 0.6, "distance_to_the_valence_top_of_the_other_spin_eV": 1.18}, "structure": {"cell": {"a": 6.696, "b": 6.876, "c": 6.418}, "sites": [["In", "4k", 0, 0, 0.2372], ["Cr", "2b", 0.5, 0, 0], ["Pu", "2c", 0.5, 0, 0.5], ["O", "4g", 0.223, 0, 0], ["O", "4h", 0.1969, 0, 0.5], ["O", "8n", 0, 0.3183, 0.2363]], "relaxed_in": "r²SCAN", "starting_structure": "a calculated one from the Alexandria database"}, "ground_state": {"method": "r²SCAN", "program": "dft", "energy_above_hull_meV_per_atom": 116, "magnetic_order": "ferromagnetic"}, "notes_on_the_results": {"notes": ["The gap of these bands, 0.11 eV, is well under HSE06's, 1.71, so their edges may be other states than the real ones, or have other shapes.", "The real crystal may be a metal, without these band edges.", "The remaining notes are on the crystal's structure and ground state.", "The ground state's moments on plutonium are the spins alone, without the orbital moments that spin–orbit coupling brings. The real moments on plutonium, and their order, may be quite different, or they may vanish."]}, "run_times": {"this_property": ["r²SCAN single point with band energies, 5 runs (12 atoms, 256 k-points, spin-polarised): from 28 s (bands at 75 k-points) to 53 s (bands at 320 k-points) on 16 vCPUs (Intel Xeon), summing to 3.2 min.", "BoltzTraP2, band interpolation and Boltzmann transport (12 atoms, 5 bands, 378 irreducible k-points): 5 s on 4 vCPUs (AMD EPYC).", "Together these used 51 vCPU-minutes."]}}